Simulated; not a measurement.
{"formula": "KOs2O6", "space_group": "I4_122", "property": "relaxed structure and ground state", "method": {"name": "r²SCAN+rVV10", "program": "dft", "spin_orbit_shift_from": {"band gap": "r²SCAN+rVV10+SOC", "formation energy": "r²SCAN+rVV10+SOC"}, "in_general": "The crystal is relaxed with density functional theory in a plane-wave PAW code, using r²SCAN+rVV10, with spin. That is r²SCAN, a meta-GGA functional, with the nonlocal rVV10 term for dispersion forces. DFT starts from a learned potential's guess (PET-MAD or PET-OMat) where that lies near the starting structure, and from the starting structure too where the guess goes far. A few collinear magnetic orders are tried wherever a moment survives, and the relaxation keeps the starting symmetry unless such an order lowers it. All this is at 0 K, for perfectly ordered crystals, without zero-point energy, spin–orbit coupling or a Hubbard U.", "caveats": ["The ground state's runs didn't search the filling of the open d or f shell, so a state of lower energy, perhaps with a gap, may have been missed."]}, "structure": {"cell": {"a": 7.116, "c": 10.048}, "sites": [["K", "4a", 0, 0, 0], ["Os", "8f", 0.504, 0.25, 0.125], ["O", "8c", 0, 0, 0.307], ["O", "8d", 0.3174, 0.3174, 0], ["O", "8e", 0.2978, 0.7022, 0]], "relaxed_in": "r²SCAN+rVV10", "starting_structure": "a measured one from the Crystallography Open Database", "before_relaxation": {"space_group": "Fd-3m", "origin_choice": 2, "cell": {"a": 10.086}, "sites": [["K", "8a", 0.125, 0.125, 0.125], ["Os", "16d", 0.5, 0.5, 0.5], ["O", "48f", 0.436, 0.125, 0.125]]}}, "values": {"volume_Å3_per_atom": 14.13, "density_g_per_cm3": 6.73, "formation_energy_eV_per_atom": -1.33, "cohesive_energy_eV_per_atom": 5.24, "band_gap_eV": 0.0, "formation_energy_with_spin_orbit_eV_per_atom": -1.339, "band_gap_with_spin_orbit_eV": 0.0, "magnetic_order": "antiferromagnetic", "net_spin_moment_μB_per_formula_unit": 0.0, "largest_atomic_spin_moment_μB": 0.65}, "measured": ["Measured at an unlisted temperature, in space group Fd-3m: a = 10.086 Å (Journal of Solid State Chemistry 179, 336, 2006; COD 1529026). The relaxed volume is 0.8% smaller. The relaxed crystal is less symmetric than the measured one: its cell's shape differs by strains of up to 0.1%, and its atoms are displaced by up to 0.13 Å."], "notes_on_the_results": {"notes": ["Relaxed KOs₂O₆: space group I4_122, 18 atoms in the primitive cell, 14.13 Å³ per atom, 6.73 g/cm³", "The crystal began in space group Fd-3m with 18 atoms in the primitive cell, and lost some of that symmetry.", "Neighbours: K has 6 O (2 at 3.00, 2 at 3.08 and 2 at 3.19 Å) [KO₆ octahedron; 12 more O at 3.59 to 3.62 Å]. Os has 6 O (2 at 1.89, 2 at 1.91 and 2 at 1.92 Å) [OsO₆ octahedron, angles 85 to 95°]. O1 has 2 Os at 1.91 Å (138° apart) and 1 K at 3.08 Å. O2 has 2 Os at 1.89 Å (143° apart) and 1 K at 3.19 Å. O3 has 2 Os at 1.92 Å (134° apart) and 1 K at 3.00 Å. The shortest Os–Os distance is 3.53 Å.", "Formation energy: −1.330 eV per atom, from bcc K (space group Im-3m), hcp Os (space group P6_3/mmc) and O₂ molecules.", "Magnetism: antiferromagnetic, with no net moment. Spins are parallel out to 3.53 Å, and opposed in all of the Os–Os pairs at 3.56 Å and in all at 3.58 Å. The spins form (111) layers 1.1 Å apart, two up and two down. In the usual cubic axes of the undistorted crystal, they are (210) layers. The pairs that O bridges at over 140° are Os–O–Os at 3.58 Å (143°), all opposed. The moments within atomic spheres, whose radii are about 0.4 of each atom's shortest bond and so grow with it, are Os ±0.65, O3 ±0.05 μB.", "This is the lowest state found from seven collinear starts. On the structure to which parallel spins first relaxed, rougher runs with fewer k-points give the states these energies in meV per Os, by the share of Os–Os pairs that are opposed: this order (2/3 at 3.56 Å and 1/3 at 6.17 Å), −29; 2/3 at 3.56 Å and 2/3 at 6.17 Å (0.8 μB on Os), −26; 1/3 at 3.56 Å and 2/3 at 6.17 Å, −7.9; half at 3.56 Å and half at 6.17 Å (0.8 μB on Os), −2.7; no moments, 0. With each relaxed and with the full k-points, this state lies 55 meV per Os below the state without moments. The list leaves out further states, from +83 up.", "The state without moments gains 16.5 meV per Os by a distortion that changes the crystal's symmetry, to which an opposed order led, and the comparison allows for that.", "Band gap (r²SCAN+rVV10): none, as the valence and conduction bands overlap, by at least 0.17 eV. The density of states at the Fermi level, averaged over about 0.1 eV, is 0.24 per eV per atom.", "Band gap in r²SCAN+rVV10, with spin–orbit coupling: none, as the valence and conduction bands overlap by at least 0.07 eV. Without it there is none, as they overlap by at least 0.17 eV. The two overlaps come from different k-points, so a change in them needn't all be the coupling's. The coupling raises the density of states at the Fermi level by 0.07 per eV per atom, to 0.31.", "Spin moments in μB with the coupling (and without it, on the same k-mesh), given without their signs, and started from the ground state's own along c: Os 0.58 (0.65). Orbital moments aren't counted.", "In r²SCAN+rVV10 the coupling lowers the formation energy by 0.009 eV per atom, to −1.339."]}, "run_times": {"this_calculation": ["r²SCAN+rVV10 single point, 8 runs: from 5 s (18 atoms, 4×4×4 k-mesh, light settings) to 13 s (18 atoms, 4×4×4 k-mesh, spin-polarised) on 4 vCPUs (AMD EPYC), summing to 71 s.", "r²SCAN+rVV10 single point, 6 runs (36 atoms, spin-polarised): from 12 s (32 k-points, light settings) to 40 s (245 k-points) on 16 vCPUs, summing to 2.1 min.", "r²SCAN+rVV10 relaxation, 8 runs: from 7 s (18 atoms, 6×6×6 k-mesh, 5 steps) to 56 s (36 atoms, 72 k-points, spin-polarised, 7 steps) on 16 vCPUs, summing to 4.0 min.", "r²SCAN+rVV10 single point (36 atoms, 32 k-points, spin-polarised, light settings): 4.0 min on 16 vCPUs (Intel Xeon).", "r²SCAN+rVV10 single point with band energies, 3 runs (36 atoms, 245 k-points, spin-polarised): from 55 s (bands at 15 k-points) to 96 s (bands at 66 k-points) on 16 vCPUs, summing to 3.5 min.", "r²SCAN+rVV10 single point with density of states (36 atoms, 32 k-points, 256-point k-mesh for the density of states, spin-polarised): 34 s on 16 vCPUs (Intel Xeon).", "r²SCAN+rVV10+SOC single point with density of states (36 atoms, 32 k-points, 256-point k-mesh for the density of states): 11 min on 16 vCPUs (Intel Xeon).", "r²SCAN+rVV10+SOC single point with band energies (36 atoms, 32 k-points, bands at 12 k-points): 6.5 min on 16 vCPUs (Intel Xeon).", "Together these used 8.4 vCPU-hours."]}}